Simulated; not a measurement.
{"material": "ZrO2 with Yb on 12.5% of the cation sites and compensating vacancies on 3.12% of the O sites, stress-free", "series": ["ZrO2 with 4 X on cation sites and 2 anion vacancies, in a cell of 32 formula units, stress-free: the element X changes", "Fluorite oxides with 4 Yb on cation sites and 2 anion vacancies, in a cell of 32 formula units, stress-free: the host changes", "ZrO2 with 2n Yb on cation sites and n anion vacancies, in a cell of 32 formula units, stress-free: the number n changes"], "method": "Plane-wave PAW DFT in our DFT code, with static nuclei, in a neutral periodic cell of 32 formula units, Zr28Yb4O62. Structures were searched with the learned potential PET-MAD, which also proposed the steps, and relaxed on r²SCAN+rVV10's forces at the k-point (¼, ¼, ¼). Values in r²SCAN, PBEsol and LDA are each relaxed again in that functional, on its own lattice, and HSE06's are single points on the r²SCAN+rVV10 structures. Energies, gaps and charges are taken on four k-points that include Γ, after a search for lower electronic states, which also tries spin in the main method, and in the others if the gap is narrow. A gap is between the last filled and the first empty level there, a defect's included. The smooth cutoff is centred at 570 eV, or 510 eV in HSE06. The cell's edges are free and its angles held. The polar phase's long axis is a, its polar and spacer layers alternate along b, and its polar axis is c. Space groups are those of the pure oxides. The starting state was tested for a plateau by relaxing its atoms further, towards 0.001 eV/Å, and then its cell if they moved, and any fall of over 0.5 meV per formula unit was kept. The reversed states and any minimum on a route weren't tested so. The cations are in one fixed quasi-random arrangement. The 4f shell of Yb is held in the core. Coordinations are Hoppe's effective ones, with their weighted bond lengths. The dopants' and vacancies' sites aren't searched again in the reversed state, so it can differ in energy. Uniform reversal is a climbing elastic band on which the rows of anions along c are held in step, as is the ions' net shift along a and b. The atoms are otherwise free. A barrier is its top over the starting state. That top wasn't tested for a second unstable direction, so a lower way may lie beside it. The polarisation is half the charge that a reversal moves along c, by Berry phases. Those phases, and the images' and the reversed state's energies, are at (¼, ¼, ¼). The steepest slope is the field along c at which the band's own path would run downhill throughout. Nothing is relaxed in a field, so it only estimates the intrinsic coercive field. Real films switch by nuclei and moving walls, at lower fields. The free path holds no atoms, and its barrier depends on the cell's size. It was searched with PET-MAD, on which its way between the saddles rests. The other methods have only the saddle that is highest in the main one.", "known_errors": ["The checks against measurements give mean differences, for r²SCAN+rVV10 unless another method is named. Our marks were set beforehand. A value's is in brackets, and changes between compositions or stresses have to be within 50% of their size, with 80% going the right way.", "The polarisation by the tetragonal route, against spontaneous ones inferred from Y-doped HfO2 films: 12% off on 3 values (mark 20%). This met our marks.", "That polarisation, against √3 times the remanent one of (111) HfO2 films with Ce, Y or Zr: 2.1 times as large on 5 values (mark 20%); the changes are 46% off; 2 of 2 go the right way. This missed our marks. A remanent value counts only the part of a film that is polar and switches.", "The steepest slope of a uniform reversal's energy against its polarisation, on the route where it's least, against the coercive fields along c of (111) HfO2 films with Ce, Y or Zr: 7.7 times as large on 5 values (mark 50%). This missed our marks. Films switch by nuclei and moving walls.", "Barriers have no measured values. Other dopants weren't checked, nor the effects of vacancies or strain.", "VASP's r²SCAN+rVV10 differs by 4% on 22 barriers (of 74 meV per formula unit on average).", "In undoped crystals, on 24 barriers (of 106 meV per formula unit on average), the differences from the RPA are 5% for r²SCAN+rVV10, 7% for r²SCAN, 5% for PBEsol, 9% for LDA and 12% for HSE06.", "The free path is searched twice, the second time harder, and the lower sound one is kept. ", "Our DFT code warns that the Berry phases' mesh is coarse, but 2×2×4 k-points changed 15 polarisations by 0.3% at most.", "Another quasi-random arrangement of the dopants changed 48 uniform barriers by 11% on average, and 37 meV per formula unit at most."], "doubts": ["Some of these results are doubtful; see the notes after them."], "starting_state": {"r²SCAN+rVV10": {"a_b_c_A": [5.255, 5.102, 5.126], "volume_per_cation_site_A3": 34.36, "by_element": {"Yb": {"coordination": 6.7, "bond_A": 2.25, "bader_charge_e": 2.22}, "Zr": {"coordination": 6.5, "bond_A": 2.139, "bader_charge_e": 2.68}, "O": {"coordination": 3.4, "bond_A": 2.149, "bader_charge_e": -1.35}}, "mean_anion_shifts_from_fluorite_A": {"tetragonal_along_a": 0.295, "polar_along_c": 0.222, "antipolar_along_c": 0.211}}, "gap_eV": {"r²SCAN+rVV10": 4.08, "HSE06": 5.18}}, "uniform_reversal": {"by the tetragonal structure": {"motion": "The threefold oxygens go back through their fluorite sites, and the same layers end polar.", "barrier_meV_per_formula_unit": {"r²SCAN+rVV10": 8.2, "r²SCAN": 9.4, "PBEsol": 10.0, "HSE06": 8.9}, "polarisation_uC_per_cm2": {"r²SCAN+rVV10": 36.0, "r²SCAN": 35.2, "PBEsol": 37.1}, "steepest_slope_as_a_field_there_and_back_MV_per_cm": {"r²SCAN+rVV10": [7.6, 8.4], "r²SCAN": [6.0, 6.8], "PBEsol": [7.7, 8.4]}, "reversed_state's_energy_meV_per_formula_unit": {"r²SCAN+rVV10": 0.4, "r²SCAN": 1.3, "PBEsol": 1.0}, "r²SCAN+rVV10": {"tetragonal_minimum": "yes", "note": "A structure on the way lies below both polar states, so they're only metastable against it.", "anions'_mean_travel_against_the_cations_A": 0.399, "effective_charge_of_an_anion_over_that_travel_e": -2.0, "images": {"charge_switched_uC_per_cm2": [0.0, 5.0, 9.7, 14.2, 22.7, 31.1, 38.7, 44.6, 50.9, 56.8, 62.2, 67.6, 72.1], "energy_meV_per_formula_unit": [0.0, 2.5, 6.5, 8.2, 1.9, -12.5, -20.3, -14.6, -4.6, 1.7, 3.6, 2.0, 0.4], "largest_force_left_eV_per_A": 0.04}}, "top": {"r²SCAN+rVV10": {"a_b_c_A": [5.23, 5.115, 5.125], "volume_per_cation_site_A3": 34.27, "by_element": {"Yb": {"coordination": 6.8, "bond_A": 2.262, "bader_charge_e": 2.22}, "Zr": {"coordination": 6.3, "bond_A": 2.136, "bader_charge_e": 2.69}, "O": {"coordination": 3.3, "bond_A": 2.149, "bader_charge_e": -1.36}}, "mean_anion_shifts_from_fluorite_A": {"tetragonal_along_a": 0.261, "polar_along_c": 0.136, "antipolar_along_c": 0.116}}, "gap_eV": {"r²SCAN+rVV10": 4.14, "HSE06": 5.22}}}, "with the layers changing roles": {"motion": "The spacer layers turn polar as the polar ones turn into spacers. Halfway is the Pbcn structure, or the tetragonal one where the antipolar shift vanishes.", "no_band_to_a_reversed_state": "In r²SCAN+rVV10 the reversed state relaxed to a structure nearer to the tetragonal phase. It ended 0.17 Å rms from the pure tetragonal phase, with 0 atoms over 0.7 Å from its sites, and 11% of the way to the polar phase."}, "across the cation planes": {"motion": "The threefold oxygens go on through a plane of cations, by the Pbcm structure. That moves charge the opposite way to the other two routes.", "no_band_to_a_reversed_state": "In r²SCAN+rVV10 the reversed state distorted past our own limits for counting it as that phase, or changed its variant. It ended 0.27 Å rms from the pure polar phase, with 4 atoms over 0.7 Å from its sites, and 41% of the way to the tetragonal phase."}}, "lowest_free_path_found": {"search": "PET-MAD relaxed 6 paths, towards 1 reversed state. The one that was kept, by its r²SCAN+rVV10 top, began as the route by the tetragonal structure, taken as a moving front. It has 2 high summits in PET-MAD, of which r²SCAN+rVV10 refined 1.", "barrier_meV_per_formula_unit": {"r²SCAN+rVV10": 4.2, "r²SCAN": 5.1, "PBEsol": 5.0, "LDA": 1.6, "HSE06": 5.1}, "PET-MAD": {"deepest_well_on_the_way_under_both_polar_states_meV_per_formula_unit": 4}, "r²SCAN+rVV10": {"barrier_eV_per_cell": 0.13, "barrier_over_the_lowest_uniform_one": 0.51, "rows_of_oxygen_at_the_top": {"under a fifth of the way": 4, "on their way": 2, "over four fifths of the way": 2}}, "top": {"r²SCAN+rVV10": {"a_b_c_A": [5.234, 5.112, 5.125], "volume_per_cation_site_A3": 34.28, "by_element": {"Yb": {"coordination": 6.9, "bond_A": 2.263, "bader_charge_e": 2.22}, "Zr": {"coordination": 6.4, "bond_A": 2.137, "bader_charge_e": 2.69}, "O": {"coordination": 3.3, "bond_A": 2.15, "bader_charge_e": -1.36}}, "mean_anion_shifts_from_fluorite_A": {"tetragonal_along_a": 0.259, "polar_along_c": 0.136, "antipolar_along_c": 0.12}}, "gap_eV": {"r²SCAN+rVV10": 4.17, "HSE06": 5.26}}}, "changes": {"from": "ZrO2, stress-free", "the barrier to uniform reversal by the tetragonal structure, in meV per formula unit": {"r²SCAN+rVV10": -34.0, "r²SCAN": -31.4, "PBEsol": -31.5, "HSE06": -32.2, "methods_agree_on_the_sign": "yes among these, but there is no value in LDA"}, "the barrier on the lowest free path found, in meV per formula unit": {"r²SCAN+rVV10": -38.0, "r²SCAN": -35.7, "PBEsol": -36.6, "LDA": -36.7, "HSE06": -35.8, "methods_agree_on_the_sign": "yes", "note": "The two paths differ in kind, as only one has its rows in step at its top."}, "the polarisation that reverses by the tetragonal structure, in μC/cm²": {"r²SCAN+rVV10": -17.7, "r²SCAN": -16.5, "PBEsol": -17.4, "methods_agree_on_the_sign": "yes among these, but there is no value in LDA"}}, "r²SCAN+rVV10_structure_at_the_top_by_the_tetragonal_structure": {"cell_A": [[10.46, 0.0, 0.0], [0.0, 10.23, 0.0], [0.0, 0.0, 10.251]], "fractional_positions": {"Yb": "0.0070 0.0025 0.0071; 0.2484 0.5100 0.2617; 0.5051 0.5100 0.5070; 0.4856 0.7396 0.7641", "Zr": "0.0163 0.0037 0.5013; 0.9923 0.2473 0.2525; 0.9935 0.2465 0.7572; 0.0102 0.5042 0.0073; 0.0111 0.5013 0.5014; 0.9921 0.7411 0.2496; 0.9839 0.7405 0.7515; 0.2373 0.0080 0.2491; 0.2433 0.0084 0.7623; 0.2587 0.2498 0.0068; 0.2632 0.2474 0.5076; 0.2360 0.5069 0.7556; 0.2562 0.7505 0.0114; 0.2470 0.7450 0.5191; 0.5075 0.0072 0.0009; 0.5057 0.0190 0.5079; 0.4900 0.2479 0.2518; 0.4932 0.2525 0.7639; 0.5078 0.5030 0.0064; 0.5045 0.7393 0.2453; 0.7428 0.0095 0.2498; 0.7620 0.0028 0.7685; 0.7600 0.2503 0.0069; 0.7606 0.2411 0.5042; 0.7409 0.5025 0.2543; 0.7371 0.5032 0.7512; 0.7562 0.7455 0.9961; 0.7602 0.7358 0.4958", "O": "0.1400 0.1393 0.1291; 0.1104 0.1362 0.3778; 0.1501 0.1252 0.6253; 0.1178 0.1346 0.8710; 0.0841 0.3942 0.1623; 0.1665 0.3962 0.4242; 0.0791 0.3940 0.6646; 0.1666 0.3962 0.9142; 0.1385 0.6389 0.1280; 0.1085 0.6416 0.3863; 0.1294 0.6306 0.6324; 0.1005 0.6353 0.8790; 0.0929 0.8891 0.1661; 0.1824 0.9005 0.4134; 0.0972 0.8788 0.6514; 0.1605 0.8865 0.9021; 0.3918 0.1094 0.1356; 0.3644 0.0991 0.3890; 0.3993 0.1262 0.6399; 0.3607 0.1192 0.8868; 0.3413 0.3528 0.1530; 0.4103 0.3525 0.4019; 0.3294 0.3561 0.6642; 0.4150 0.3598 0.9085; 0.3987 0.6161 0.1318; 0.3694 0.6629 0.3845; 0.3690 0.6150 0.6371; 0.3522 0.6176 0.8894; 0.3422 0.8548 0.1727; 0.3823 0.8772 0.6137; 0.3996 0.8715 0.9056; 0.6411 0.1362 0.1288; 0.6116 0.1346 0.3774; 0.6476 0.0983 0.6263; 0.6130 0.1298 0.8788; 0.5876 0.3937 0.1596; 0.6726 0.3868 0.4076; 0.5870 0.3876 0.6621; 0.6643 0.3873 0.9077; 0.6435 0.6365 0.1284; 0.6202 0.6314 0.3712; 0.6388 0.6432 0.6311; 0.6099 0.6230 0.8847; 0.5910 0.8943 0.1522; 0.6248 0.8774 0.4216; 0.6475 0.8795 0.8829; 0.8844 0.1164 0.1444; 0.8572 0.1019 0.3921; 0.9046 0.1055 0.6407; 0.8609 0.1224 0.8884; 0.8381 0.3599 0.1547; 0.9193 0.3451 0.4122; 0.8287 0.3465 0.6611; 0.9175 0.3590 0.9071; 0.8891 0.6162 0.1297; 0.8652 0.6043 0.3805; 0.8847 0.6091 0.6305; 0.8551 0.6154 0.8805; 0.8366 0.8602 0.1468; 0.9135 0.8528 0.4033; 0.8184 0.8547 0.6469; 0.8964 0.8655 0.8849"}}, "notes_on_the_results": {"doubts": ["In LDA, the reversed state of the route by the tetragonal structure distorted past our own limits for counting it as that phase, or changed its variant. It ended 0.29 Å rms from the pure polar phase, with 5 atoms over 0.7 Å from its sites, and 39% of the way to the tetragonal phase.", "In r²SCAN+rVV10 the band by the tetragonal structure passes through a structure 20 meV per formula unit below both polar states. The barrier that is given counts from the start, and the climb out of that structure is larger."]}, "run_times": ["tighter r²SCAN+rVV10 relaxations of the phases in our DFT code, 12 runs (94 atoms): 41 to 93 s each on 8 vCPUs (AMD EPYC).", "one route's r²SCAN+rVV10 relaxations and elastic bands in our DFT code, with starts and steps from PET-MAD, 3 runs (94 atoms): 331 to 1,230 s each on 8 vCPUs (AMD EPYC).", "a search for paths with PET-MAD, and its r²SCAN+rVV10 saddles in our DFT code, 2 runs (94 atoms): 345 to 487 s each on 16 vCPUs (AMD EPYC).", "r²SCAN+rVV10 single points in our DFT code, with a search for lower electronic states and Bader charges (94 atoms): 616 s on 16 vCPUs (AMD EPYC).", "the phases, bands and saddle relaxed again in r²SCAN, in our DFT code, with steps from PET-MAD (94 atoms): 918 s on 8 vCPUs (AMD EPYC).", "tighter r²SCAN relaxations of the phases in our DFT code (94 atoms): 158 s on 8 vCPUs (AMD EPYC).", "r²SCAN single points in our DFT code, with a search for lower electronic states (94 atoms): 264 s on 16 vCPUs (AMD EPYC).", "the phases, bands and saddle relaxed again in PBEsol, in our DFT code, with steps from PET-MAD (94 atoms): 595 s on 8 vCPUs (AMD EPYC).", "tighter PBEsol relaxations of the phases in our DFT code (94 atoms): 130 s on 8 vCPUs (AMD EPYC).", "PBEsol single points in our DFT code, with a search for lower electronic states (94 atoms): 199 s on 16 vCPUs (AMD EPYC).", "the phases, bands and saddle relaxed again in LDA, in our DFT code, with steps from PET-MAD (94 atoms): 384 s on 8 vCPUs (AMD EPYC).", "tighter LDA relaxations of the phases in our DFT code (94 atoms): 156 s on 8 vCPUs (AMD EPYC).", "LDA single points in our DFT code, with a search for lower electronic states (94 atoms): 143 s on 16 vCPUs (AMD EPYC).", "HSE06 single points in our DFT code, with a search for lower electronic states (94 atoms): 51 s on one H200.", "r²SCAN+rVV10 single points in our DFT code, with a search for lower electronic states and Berry phases (94 atoms): 279 s on 16 vCPUs (AMD EPYC).", "r²SCAN single points in our DFT code, with a search for lower electronic states and Berry phases (94 atoms): 321 s on 16 vCPUs (AMD EPYC).", "PBEsol single points in our DFT code, with a search for lower electronic states and Berry phases (94 atoms): 337 s on 16 vCPUs (AMD EPYC).", "r²SCAN+rVV10 single points in our DFT code, with a search for lower electronic states, 2 runs (94 atoms): 107 to 109 s each on 16 vCPUs (AMD EPYC)."]}